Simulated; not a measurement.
{"formula": "BaRh2IrGa4", "space_group": "R-3m", "property": "Bader charges", "method": {"name": "r²SCAN, with Bader's analysis of the density", "program": "our DFT code", "known_error": "In our tests on over 100 crystals, our DFT code's and VASP's mean charges of an element differed by 0.01 e in the median, and by about 0.3 e at most, in perchlorates, where our DFT code's match a calculation with all the electrons."}, "notes": ["Sites are numbered by element in the order of the structure's list, and are given only where an element's atoms differ by 0.05 e or more.", "A Bader charge is not an oxidation state: in a salt it's usually smaller, and in an alloy it also counts how the atoms share the space.", "Our own script averages the atoms' charges, and gives any maximum of the density on a bond between two like atoms of a non-metal or metalloid to those atoms.", "Electrons between the atoms, as in an electride, count as an atom's unless the density has a maximum there.", "The values leave out spin–orbit coupling."], "structure": {"cell": {"a": 4.222, "c": 29.252}, "sites": [["Ba", "3a", 0, 0, 0], ["Rh", "6c", 0, 0, 0.2257], ["Ir", "3b", 0, 0, 0.5], ["Ga", "6c", 0, 0, 0.1345], ["Ga", "6c", 0, 0, 0.4125]], "relaxed_in": "r²SCAN", "starting_structure": "a calculated one from the Alexandria database"}, "values": {"mean_charges_e": {"Ba": 1.18, "Rh": -0.81, "Ir": -0.96, "Ga": 0.35}, "charges_of_unlike_sites_e": {"Ga1": 0.67, "Ga2": 0.03}, "mean_basin_volumes_Å3": {"Ba": 29.1, "Rh": 20.6, "Ir": 18.2, "Ga": 15.5}}, "ground_state": {"method": "r²SCAN", "program": "our DFT code", "energy_above_hull_meV_per_atom": 94, "magnetic_order": "none"}, "run_times": {"this_property": ["Our DFT code, r²SCAN single point with Bader charges (8 atoms, 722 k-points): 28 s on 4 vCPUs (Intel Xeon)."]}}